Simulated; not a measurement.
{"film": "amorphous TiSi₂O₆", "guest": "Sr", "charge": "+2", "method": "Plane-wave PAW DFT in our DFT code, at Γ, in fixed periodic cells with one added atom of the guest. Many starts were proposed by a learned potential, and r²SCAN found every structure here, with a cutoff of 330 eV, coarse grids and a held total spin. Energies are single points at those structures, with a free spin and the program's search for lower electronic states, in r²SCAN, r²SCAN+rVV10 and PBEsol at 570 eV, and in HSE06 and DD-PBE0 at 510 eV. (The cutoffs are smooth, and the program's warnings quote their upper ends, 10% higher.) Another method may prefer another site, spin or path than r²SCAN's. DD-PBE0 is PBE0 with 1/ε∞ of exact exchange, here 0.37. A full shell with a wide gap was tested for a magnetic state only in r²SCAN. There is no spin–orbit coupling, and no thermal or zero-point term. A cell's highest filled and lowest empty Kohn–Sham levels are given where they lie at the guest, shifted for its images, which can put them outside the gap.", "cells": "The film is modelled by 5 periodic cells, with no surface, which were chosen from 8 for a low energy and a wide gap. They were quenched from the melt, with springs to keep hot anions from pairing: 3 by the learned potential NEP89, under 1 GPa, at a median of about 10 K/ps and 2 by the learned potential PET-MAD-S 1.6 at a median of about 300 K/ps. The learned potential PET-MAD-S 1.6 then annealed each briefly and kept whichever of 210 or more local disturbances lowered it, and r²SCAN+rVV10 relaxed it to zero stress. This record uses 2 of them.", "check_against_measurements": "This film and charge haven't been checked. In the method's main check, which it missed, singly charged ions' barriers in SiO₂ and As₂Se₃ were about a quarter too low. Six looser comparisons were from 56% too low to 31% too high, and four disputed or doubtful measurements were missed by factors of 2 to 9.", "known_errors": "Cells' barriers scatter by a median 21% of their mean. A missed chain leaves a barrier too high, and a missed site too low. Searched twice as hard from another seed, 11 barriers under 2.8 eV moved by a mean of 7% (37% at worst). Higher ones are usually too high: 11 moved by a mean of 12% (39% at worst), mostly downwards. The RPA, at r²SCAN's structures, differed from 113 full shells' barriers by a mean of 4%, and VASP's r²SCAN from 14 barriers by 1%. In cells four times as large, 9 barriers at charge +1 moved by a mean of 1.4%, and 3 other saddles weren't found again. Real films have rarer and deeper traps, and other defects, than a few small cells do.", "film_alone": {"atoms_in_a_cell": {"O": 72, "Si": 24, "Ti": 12}, "density_g_per_cm3": 2.47, "r²SCAN_permittivity_at_Γ_as_a_median_of_three_cells": {"static": 5.7, "optical": 2.7}, "gap_at_Γ_eV": {"r²SCAN": 3.78, "r²SCAN+rVV10": 3.78, "PBEsol": 3.38, "HSE06": 5.08, "DD-PBE0": 7.1}}, "definitions": "A cell's barrier is the highest top on the lowest chain of hops found that takes the guest from its lowest site to a site at least 10 Å away, and counts from the lowest site. The search, in r²SCAN, pulled the guest from the low sites in many directions, ran elastic bands between some of them, converged the saddles that mattered, and relaxed to both sides of each. The other methods were run only at the first site and r²SCAN's one or two highest tops, so they can miss their own highest. It's that atom's own barrier, with no field and no other defect. The charge is the whole cell's, and the barrier has no correction for its images. The film's strain energy is that of its atoms as they stand, with the guest taken away, over the untouched film. Its lasting change compares the last site with the first, each emptied and relaxed. Two of the film's atoms count as bonded up to 0.33 Å over their covalent radii's sum, unless both are Si, Ge, B or P and they share two or more N, O or C neighbours. A bond is listed as broken or made only if their distance also changes by over 0.5 Å, and a metal's contacts with metals, Si or Ge aren't listed.", "this_charge's_mean_energy_over_the_stablest_at_mid-gap_eV": {"r²SCAN": 0.0, "HSE06": 0.0}, "mean_barrier_eV": {"r²SCAN": 1.53, "r²SCAN+rVV10": 1.52, "PBEsol": 1.34, "HSE06": 1.61, "DD-PBE0": 1.66}, "methods_spread_percent_of_r²SCAN's": 21, "methods_agree_on_the_cells'_order": false, "rates": {"about": "log₁₀ of the rate a second of such a move, from each method's mean barrier, with an assumed prefactor of 10¹³ a second, no field, and the film and the charge unchanged. An error of 0.2 eV is 1.5 powers of ten at 400 °C.", "100 °C": {"r²SCAN": -7.7, "r²SCAN+rVV10": -7.5, "PBEsol": -5.1, "HSE06": -8.7, "DD-PBE0": -9.4, "r²SCAN's_slowest_and_fastest_cells": [-8.0, -7.3]}, "400 °C": {"r²SCAN": 1.5, "r²SCAN+rVV10": 1.6, "PBEsol": 3.0, "HSE06": 0.9, "DD-PBE0": 0.6, "r²SCAN's_slowest_and_fastest_cells": [1.3, 1.8]}}, "by_cell": {"cell 1": {"search": "213 pulls and 10 bands met 51 sites and 18 converged saddles, in 6,572 force calls, of which the last 3,816 gained little or nothing.", "barrier_eV": {"r²SCAN": 1.5, "r²SCAN+rVV10": 1.46, "PBEsol": 1.29, "HSE06": 1.65, "DD-PBE0": 1.68}, "r²SCAN": {"lowest_site": {"film's_bonds_changed": {"broken": {"Si–O": 1, "Ti–O": 1}, "made": {"Ti–O": 1}}, "neighbours_Å": "O 2.48, O 2.58, O 2.61, O 2.75, O 2.81, O 2.93, O 3.19", "guest's_Bader_charge_e": 1.73, "cell's_moment_μB": 0, "film's_strain_energy_eV": 1.32, "atoms_within_3.6_Å_of_the_guest_xyz": "O -1.23 2.00 -0.81; O 0.87 1.68 1.75; O 1.03 1.54 -1.84; O -0.96 -2.57 0.19; O 2.14 -0.72 -1.67; O -2.10 -1.16 -1.69; Si -2.43 -1.97 -0.32; O -2.93 -0.95 0.83; Si -0.17 2.66 -1.81; O -1.70 2.10 1.77; Si -0.46 1.78 2.71; O -0.57 0.27 3.29; Si 1.89 0.50 -2.74; O 3.16 0.71 1.26"}, "highest_top": {"distance_from_the_lowest_site_Å": 6.8, "film's_bonds_changed_since_then": {"made": {"Ti–O": 1}}, "neighbours_Å": "O 2.45, O 2.48, O 2.48, O 2.67, O 2.67, O 2.78, O 2.79", "guest's_Bader_charge_e": 1.68, "cell's_moment_μB": 0, "film's_strain_energy_eV": 2.08, "atoms_within_3.6_Å_of_the_guest_xyz": "O -1.47 1.89 -0.54; O -0.49 -2.11 -1.20; O 1.49 -1.94 0.43; O 1.84 0.19 1.92; O -2.40 -0.37 -1.11; O 0.34 2.52 1.12; O 2.75 0.05 -0.47; Si 2.61 -0.89 0.89; Si -2.23 1.11 -1.76; Si -2.12 -2.00 -1.23; O -0.72 -0.81 3.04; Si -0.96 3.17 0.35; O -1.17 0.99 -2.98; Ti 1.89 2.18 2.04"}, "hops": [{"top_eV": 1.19, "neighbours_at_the_top_Å": "O 2.45, O 2.45, O 2.50, O 2.82, O 2.97, O 3.08", "next_site_eV": 0.46, "neighbours_there_Å": "O 2.59, O 2.60, O 2.67, O 2.74, O 2.85, O 3.01, O 3.02", "guest_moves_Å": 4.6, "film's_largest_move_Å": 0.5, "lesser_sites_passed": 1}, {"top_eV": 1.48, "neighbours_at_the_top_Å": "O 2.27, O 2.39, O 2.49, O 2.51, O 2.57, O 2.82", "next_site_eV": 0.16, "neighbours_there_Å": "O 2.43, O 2.50, O 2.53, O 2.60, O 2.62, O 2.78, O 3.01, O 3.04, O 3.10", "guest_moves_Å": 4.9, "film's_largest_move_Å": 0.7, "lesser_sites_passed": 1}, {"top_eV": 1.5, "neighbours_at_the_top_Å": "O 2.45, O 2.48, O 2.48, O 2.67, O 2.67, O 2.78, O 2.79", "next_site_eV": 0.86, "neighbours_there_Å": "O 2.53, O 2.56, O 2.62, O 2.67, O 2.72, O 2.92", "guest_moves_Å": 4.9, "film's_largest_move_Å": 0.5, "lesser_sites_passed": 3}, {"top_eV": 1.09, "neighbours_at_the_top_Å": "O 2.58, O 2.65, O 2.66, O 2.85, O 3.20", "next_site_eV": 0.0, "neighbours_there_Å": "O 2.48, O 2.58, O 2.61, O 2.75, O 2.81, O 2.93, O 3.19", "guest_moves_Å": 4.3, "film's_largest_move_Å": 0.5}], "film's_bonds_changed_at_the_end": "none", "lasting_change_in_the_film_eV": 0.0}}, "cell 2": {"search": "138 pulls and 9 bands met 29 sites and 9 converged saddles, in 4,853 force calls, of which the last 3,716 gained little or nothing.", "barrier_eV": {"r²SCAN": 1.56, "r²SCAN+rVV10": 1.58, "PBEsol": 1.39, "HSE06": 1.57, "DD-PBE0": 1.63}, "r²SCAN": {"lowest_site": {"film's_bonds_changed": "none", "neighbours_Å": "O 2.52, O 2.56, O 2.60, O 2.78, O 2.83, O 2.84, O 2.85, O 2.93", "guest's_Bader_charge_e": 1.73, "cell's_moment_μB": 0, "film's_strain_energy_eV": 1.33, "atoms_within_3.6_Å_of_the_guest_xyz": "O 0.37 -2.36 -0.80; O -1.87 0.90 1.51; O 1.00 2.22 -0.90; O -0.37 -2.27 1.56; O -0.06 -0.73 -2.74; O 2.39 -0.82 1.30; O 0.51 2.30 1.59; O -2.68 0.29 -1.15; Si 0.60 -2.19 -2.41; Si -0.30 -3.33 0.35; Si 1.44 3.05 0.48; Ti -3.29 1.10 0.35; O 0.63 -0.88 3.34; Ti -1.05 2.18 2.58"}, "highest_top": {"distance_from_the_lowest_site_Å": 8.8, "film's_bonds_changed_since_then": {"made": {"Ti–O": 2}}, "neighbours_Å": "O 2.28, O 2.49, O 2.54, O 2.61, O 2.84", "guest's_Bader_charge_e": 1.72, "cell's_moment_μB": 0, "film's_strain_energy_eV": 1.71, "atoms_within_3.6_Å_of_the_guest_xyz": "O -1.31 -0.22 1.85; O 1.69 1.78 -0.39; O -0.44 -1.77 -1.76; O 1.33 -0.08 -2.25; O -2.43 -1.45 -0.27; Si 2.50 0.79 -1.45; Si -2.08 -1.69 -1.82; Si 0.59 -1.34 -2.98; O 3.26 -0.37 -0.64; Ti -2.98 -0.98 1.42"}, "hops": [{"top_eV": 1.06, "neighbours_at_the_top_Å": "O 2.36, O 2.39, O 2.44, O 3.08, O 3.08, O 3.10", "next_site_eV": 0.68, "neighbours_there_Å": "O 2.43, O 2.57, O 2.60, O 2.64, O 2.71, O 3.20", "guest_moves_Å": 3.3, "film's_largest_move_Å": 0.5}, {"top_eV": 1.13, "neighbours_at_the_top_Å": "O 2.47, O 2.48, O 2.91, O 2.96, O 3.12, O 3.17", "next_site_eV": 0.17, "neighbours_there_Å": "O 2.52, O 2.55, O 2.56, O 2.61, O 2.72", "guest_moves_Å": 6.5, "film's_largest_move_Å": 1.0, "lesser_sites_passed": 2}, {"top_eV": 1.56, "neighbours_at_the_top_Å": "O 2.28, O 2.49, O 2.54, O 2.61, O 2.84", "next_site_eV": 0.45, "neighbours_there_Å": "O 2.52, O 2.72, O 2.74, O 2.75, O 2.81, O 3.06, O 3.08", "guest_moves_Å": 5.8, "film's_largest_move_Å": 0.4}], "film's_bonds_changed_at_the_end": {"made": {"Ti–O": 2}}, "lasting_change_in_the_film_eV": 0.0}}}, "run_times": ["further relaxations at one charge, in r²SCAN at the searches' cutoff, in our DFT code, 2 runs (109 atoms): 55 to 70 s each on one H100.", "a stretch of the search for hops, in r²SCAN at the searches' cutoff, in our DFT code, 2 runs (109 atoms): 517 to 714 s each on one H100.", "single points in r²SCAN, with the search for lower states, in our DFT code, 6 runs (108 to 109 atoms): 165 to 543 s each on 8 vCPUs (AMD EPYC 9755).", "single points in r²SCAN, then r²SCAN+rVV10, then PBEsol, with the search for lower states, in our DFT code, 5 runs (109 atoms): 147 to 201 s each on 8 vCPUs (AMD EPYC 9755).", "single points in HSE06, then DD-PBE0, with the search for lower states, in our DFT code, 5 runs (109 atoms): 16 to 24 s each on one H100.", "relaxations of the film with the guest taken out, in r²SCAN at the searches' cutoff, in our DFT code, 2 runs (108 atoms): 295 to 412 s each on 4 vCPUs (AMD EPYC 9755).", "bands that could complete a lower chain, in r²SCAN at the searches' cutoff, in our DFT code (109 atoms): 16 s on one H100."]}